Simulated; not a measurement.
{"property": "migration barrier, by several methods", "host": "YF3", "host_structure": "orthorhombic", "defect": "interstitial Na", "charge": 1, "unpaired_electrons": 0, "definition": "The highest point of the lowest path that was found on which the guest can travel without end in at least one direction, counted from the defect's lowest form (a form is a relaxed local minimum), at a fixed charge and spin. As for diffusion in equilibrium, the path needn't pass through that form, though a guest that starts there has to get out of it first. The guest may take a host atom's site while that atom stays beside it (within 3.3 Å for the lowest form, unless the path has a lower one, and about 4.6 Å on the way, or 0.3 Å more in the larger cell). It leaves out the energy to form the defect, and any trapping at others. That path is r²SCAN's, for travel along [0 1 0]. Only this charge was tried. It needn't be the stable one at a given Fermi level.", "in_every_method": "The structures are r²SCAN's, in fixed supercells on the host's r²SCAN lattice, and the other methods' values are at those. A method shares the doubts of those that it builds on. There is no zero-point, thermal or spin–orbit term, and the two functionals have no added dispersion term. The values are for supercells with no spin polarisation, and a state with opposite moments on two parts of the defect can be lower. A charged cell has a uniform background, and no correction, which would nearly cancel in a barrier.", "check_against_measurements": "Only the two functionals were set against measurements of anything like this defect. The search can miss a lower form or path, which no later method would mend, and a measured barrier can include trapping or be along a harder direction.", "methods": [{"method": "r²SCAN", "program": "dft", "how": "Plane-wave PAW DFT, on the host's r²SCAN lattice, with the supercell fixed and all atoms free. Forms were relaxed from many starts and joined by climbing-image elastic bands, in r²SCAN at 420 eV, in 64 sites with one mean-value k-point. The search then went on from its low forms and hops in 256 sites with the Γ point. In all it took 63 relaxations and 23 bands in r²SCAN. r²SCAN's barrier is from single points on the deciding structures, at 520 eV with one mean-value k-point. Those runs were made earlier, and aren't among the times below.", "known_error": "It missed 10 loosely measured barriers of interstitials, most in nitrides, by 0.43 eV on average (at worst 1.15 too low).", "barrier_eV": 1.22}, {"method": "HSE06", "program": "dft", "how": "r²SCAN's value, plus the change from r²SCAN to HSE06 in self-consistent single points, in 64 sites at 520 eV with one mean-value k-point.", "known_error": "With its own structures it did about as well as r²SCAN on those.", "barrier_eV": 1.18}, {"method": "RPA+ on r²SCAN's orbitals", "program": "dft", "how": "r²SCAN's value, plus the change from r²SCAN to exact exchange with random-phase correlation and a local short-range correction, evaluated once on r²SCAN's orbitals. That is for the whole cell of 64 sites at 500 eV, without the cores' correlation, at the one k-point (½, ½, 0).", "known_error": "It wasn't checked on this sort of defect, and was no nearer than r²SCAN to other guests' measured barriers. Another k-point moved its change by up to 0.24 eV in a test with a small gap, and by 0.03 or less in four others.", "barrier_eV": 1.26, "each_run_with_its_scf": ["9.0 minutes on 32 vCPUs, with 14 GiB", "7.7 minutes on 32 vCPUs, with 14 GiB"]}, {"method": "RPA+ on HSE06's orbitals", "program": "dft", "how": "HSE06's value, plus the change from HSE06 to exact exchange with random-phase correlation and a local short-range correction, evaluated once on HSE06's orbitals. That is for the whole cell of 64 sites at 500 eV, without the cores' correlation, at the one k-point (½, ½, 0).", "known_error": "It wasn't checked on this sort of defect, and was no nearer than r²SCAN to other guests' measured barriers. Other k-points moved its change by up to 0.05 eV in five hops in Si and Ge.", "barrier_eV": 1.26, "each_run_with_its_scf": ["11.2 minutes on 32 vCPUs, with 20 GiB", "11.4 minutes on 32 vCPUs, with 20 GiB"]}, {"method": "CCSD(T) embedded in RPA+", "program": "dft", "how": "The value in RPA+ on HSE06's orbitals, plus the change when coupled cluster with singles, doubles and perturbative triples replaces it for 64 electrons on and around 1 Na and 7 F, in the same cell and at the same k-point. It keeps about 8 to 11 virtual natural orbitals for each occupied one, with an MP2 correction for more. The rest of the crystal stays in RPA+.", "known_error": "It wasn't checked on this sort of defect, and was no nearer than r²SCAN to other guests' measured barriers. A larger region or more virtual orbitals moved it by up to 0.03 eV in five simple closed-shell hops.", "barrier_eV": 1.25, "each_run_with_its_scf_and_rpa": ["44.0 minutes on 32 vCPUs, with 42 GiB", "38.0 minutes on 32 vCPUs, with 42 GiB"]}], "warnings_in_those_runs": {"correlation_precision": "With these settings, the correlated method runs partly below double precision."}, "structures": {"about": "r²SCAN's places in the smaller cell, in Å, of the atoms near the change, at the minimum and then at the saddle, where like atoms are paired by nearness. The saddle needn't lie beside the minimum, so the arrows needn't show a single hop, and an atom's periodic image may be nearer to the guest than the place that is shown. A star marks CCSD(T)'s region.", "unit_cell_ang": [[6.374, 0.0, 0.0], [0.0, 6.862, 0.0], [0.0, 0.0, 4.377]], "supercell_ang": [[6.374, 6.862, 0.0], [-6.374, 6.862, 0.0], [-6.374, 0.0, 8.754]], "atoms": ["Na* 0.00 0.00 0.00 → 1.17 1.58 0.36", "F* -0.25 1.92 0.52 → -0.68 1.74 0.96", "F* 2.03 0.44 -0.53 → 2.25 0.36 -0.80", "F* 0.24 -1.92 -0.51 → 0.15 -1.72 -0.37", "F* 2.13 3.00 -0.57 → 2.16 2.99 -0.73", "F* 1.02 -0.50 1.71 → 1.01 -0.28 1.59", "F* -1.02 0.49 -1.71 → -0.79 0.50 -1.56", "F* -2.04 -0.44 0.53 → -2.15 -0.45 0.52", "F 2.99 1.70 1.80 → 2.89 1.71 1.74", "F 1.09 3.89 1.69 → 1.01 3.70 1.60", "Y 0.82 1.79 2.56 → 0.66 1.74 2.85", "Y 0.92 1.81 -2.14 → 0.98 1.73 -2.44", "F 1.03 -0.43 -2.72 → 1.05 -0.49 -2.80", "F -1.04 0.43 2.72 → -1.11 0.34 2.91", "Y -0.93 -1.81 2.14 → -0.85 -1.70 1.91", "Y 4.00 1.72 -0.25 → 4.09 1.71 -0.30", "Y 2.39 -1.78 0.33 → 2.36 -1.73 0.26", "Y -2.40 1.78 -0.33 → -2.36 1.71 -0.33", "F -1.00 3.01 -1.70 → -0.83 2.94 -1.61", "Y -0.83 -1.79 -2.55 → -0.83 -1.71 -2.43"]}, "run_times": ["r²SCAN single point, in the DFT code, 2 runs (65 atoms): 7 to 9 s each on 16 vCPUs (AMD EPYC).", "HSE06 single point, in the DFT code, 2 runs (65 atoms): 31 to 38 s each on 16 vCPUs (AMD EPYC).", "RPA+ single point on r²SCAN's orbitals, in the DFT code, 2 runs (65 atoms): 465 to 541 s each on 32 vCPUs (AMD EPYC).", "RPA+ single point on HSE06's orbitals, in the DFT code, 2 runs (65 atoms): 677 to 685 s each on 32 vCPUs (AMD EPYC).", "CCSD(T) within RPA+ single point on HSE06's orbitals, in the DFT code, 2 runs (65 atoms): 2,284 to 2,644 s each on 32 vCPUs (AMD EPYC)."]}